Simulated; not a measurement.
{"formula": "CaPdSb", "space_group": "P-6m2", "property": "plasma frequency and Fermi velocity", "method": {"name": "r²SCAN", "program": "The DFT code and BoltzTraP2 26.3.1", "known_error": "In our tests on 28 metals, its plasma frequencies missed the measured ones by 13% in the median and were mostly too high, most of all in the magnets Fe and FeSn, at 1.7 and 2.6 times the measured."}, "notes": ["BoltzTraP2 interpolated the bands from 216 irreducible k-points. The sums over the Fermi surface are at 300 K, without spin–orbit coupling. The plasma frequency is Drude's, unscreened. All electrons are taken to have one mean free path λ, which isn't calculated. Correlations that make electrons heavier are left out."], "caution": "The crystal's structure or ground state is in some doubt; see the notes after the results.", "structure": {"cell": {"a": 4.6, "c": 3.827}, "sites": [["Ca", "1a", 0, 0, 0], ["Pd", "1d", "1/3", "2/3", 0.5], ["Sb", "1f", "2/3", "1/3", 0.5]], "relaxed_in": "r²SCAN", "starting_structure": "a calculated one from the Alexandria database"}, "values": {"plasma_frequency_eV": 4.97, "rms_fermi_velocity_1e5_m_per_s": 8.1, "resistivity_times_mean_free_path_1e-16_ohm_m2": 16.6, "lowest_plasma_frequency_eV": 4.49, "highest_plasma_frequency_eV": 5.81, "resistivity_times_mean_free_path_along_best_axis_1e-16_ohm_m2": 12.1, "resistivity_times_mean_free_path_along_worst_axis_1e-16_ohm_m2": 20.3}, "ground_state": {"method": "r²SCAN", "program": "dft", "energy_above_hull_meV_per_atom": 43, "magnetic_order": "none"}, "notes_on_the_results": {"notes": ["The plasma frequency is 4.49 eV in the ab plane and 5.81 along c, with a root mean square of 4.97. On their own k-mesh, these sums have 0.34 states per eV and atom at the Fermi level.", "The resistivity times λ is 20.3 × 10⁻¹⁶ Ω m² in the ab plane and 12.1 along c, with a harmonic mean of 16.6.", "The remaining notes are on the crystal's structure and ground state.", "The crystal lies 43 meV per atom above another structure of this formula, one from the Materials Project in space group Pnma."]}, "run_times": {"this_property": ["r²SCAN single point with band energies, 3 runs (3 atoms, 810 k-points): from 12 s (bands at 98 k-points) to 23 s (bands at 320 k-points) on 4 vCPUs (Intel Xeon), summing to 47 s.", "BoltzTraP2, band interpolation and Boltzmann transport, 2 runs (3 atoms, 3 bands): 6 s (98 irreducible k-points) and 6 s (216 irreducible k-points) on 4 vCPUs (AMD EPYC).", "Together these used 3.9 vCPU-minutes."]}}